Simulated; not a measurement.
{"series": "The Σ15 (5-12)[11-2] symmetric tilt boundary in fcc crystals", "what_changes": "the crystal", "about": "These values are gathered from the members' own records, and the series may have further members that aren't given here. A pair of members is compared in the methods that have both. The methods disagree on it if two put it in opposite orders, each by more than any stated margin, and it's otherwise too close to tell if one is within that margin. Signs are counted likewise. A percentage is null where the mean size is within the margin. Agreement between methods doesn't show that they're right.", "quantities": [{"quantity": "the boundary's energy, in J/m²", "methods_and_checks": [{"for": ["Ag", "Al", "Au", "Cu", "Ir", "Rh"], "about": "DFT at 0 K in the DFT code, on the lowest form that a search with potentials found, but for any that was set aside. r²SCAN relaxed it, and PBEsol and RPBE are single points, scaled to their own bulk volumes. The parted faces keep the boundary's repeat, with no larger reconstruction, and may keep part of the boundary. This sort missed its lab check, of clean boundaries in metals. The median of three of our higher-energy boundaries stood for a polycrystal. The energies were measured hot, and ours are at 0 K. Works of separation are unchecked."}, {"for": ["Pd", "Pt"], "about": "DFT at 0 K in the DFT code, on the lowest form that a search with potentials found, but for any that was set aside. The parted faces keep the boundary's repeat, with no larger reconstruction, and may keep part of the boundary. This sort missed its lab check, of clean boundaries in metals. The median of three of our higher-energy boundaries stood for a polycrystal. The energies were measured hot, and ours are at 0 K. Works of separation are unchecked."}], "members": [{"member": "Ag", "r²SCAN": 0.542, "PBEsol": 0.647, "RPBE": 0.43}, {"member": "Al", "r²SCAN": 0.623, "PBEsol": 0.528, "RPBE": 0.466}, {"member": "Au", "r²SCAN": 0.418, "PBEsol": 0.558, "RPBE": 0.336}, {"member": "Cu", "r²SCAN": 0.945, "PBEsol": 0.988, "RPBE": 0.769}, {"member": "Ir", "r²SCAN": 1.858, "PBEsol": 2.025, "RPBE": 1.696}, {"member": "Pd"}, {"member": "Pt"}, {"member": "Rh", "r²SCAN": 1.538, "PBEsol": 1.694, "RPBE": 1.381}]}, {"quantity": "the work of separation, in J/m²", "methods_and_checks": [{"for": ["Ag", "Al", "Au", "Cu", "Ir", "Rh"], "about": "DFT at 0 K in the DFT code, on the lowest form that a search with potentials found, but for any that was set aside. r²SCAN relaxed it, and PBEsol and RPBE are single points, scaled to their own bulk volumes. The parted faces keep the boundary's repeat, with no larger reconstruction, and may keep part of the boundary. This sort missed its lab check, of clean boundaries in metals. The median of three of our higher-energy boundaries stood for a polycrystal. The energies were measured hot, and ours are at 0 K. Works of separation are unchecked."}, {"for": ["Pd", "Pt"], "about": "DFT at 0 K in the DFT code, on the lowest form that a search with potentials found, but for any that was set aside. The parted faces keep the boundary's repeat, with no larger reconstruction, and may keep part of the boundary. This sort missed its lab check, of clean boundaries in metals. The median of three of our higher-energy boundaries stood for a polycrystal. The energies were measured hot, and ours are at 0 K. Works of separation are unchecked."}], "members": [{"member": "Ag", "r²SCAN": 1.65, "PBEsol": 1.79, "RPBE": 0.94}, {"member": "Al", "r²SCAN": 1.64, "PBEsol": 1.8, "RPBE": 1.35}, {"member": "Au", "r²SCAN": 1.74, "PBEsol": 1.93, "RPBE": 1.01}, {"member": "Cu", "r²SCAN": 2.85, "PBEsol": 3.0, "RPBE": 1.98}, {"member": "Ir", "r²SCAN": 4.63, "PBEsol": 4.9, "RPBE": 3.75}, {"member": "Pd"}, {"member": "Pt"}, {"member": "Rh", "r²SCAN": 3.99, "PBEsol": 4.31, "RPBE": 3.12}]}, {"quantity": "the excess volume, in Å³/Å²", "methods_and_checks": [{"for": ["Ag", "Al", "Au", "Cu", "Ir", "Rh"], "about": "DFT at 0 K in the DFT code, on the lowest form that a search with potentials found, but for any that was set aside. r²SCAN relaxed it, and PBEsol and RPBE are single points, scaled to their own bulk volumes. The parted faces keep the boundary's repeat, with no larger reconstruction, and may keep part of the boundary. This sort missed its lab check, of clean boundaries in metals. The median of three of our higher-energy boundaries stood for a polycrystal. The energies were measured hot, and ours are at 0 K. Works of separation are unchecked."}, {"for": ["Pd", "Pt"], "about": "DFT at 0 K in the DFT code, on the lowest form that a search with potentials found, but for any that was set aside. The parted faces keep the boundary's repeat, with no larger reconstruction, and may keep part of the boundary. This sort missed its lab check, of clean boundaries in metals. The median of three of our higher-energy boundaries stood for a polycrystal. The energies were measured hot, and ours are at 0 K. Works of separation are unchecked."}], "members": [{"member": "Ag", "r²SCAN": 0.35}, {"member": "Al", "r²SCAN": 0.48}, {"member": "Au", "r²SCAN": 0.31}, {"member": "Cu", "r²SCAN": 0.31}, {"member": "Ir", "r²SCAN": 0.4}, {"member": "Pd"}, {"member": "Pt"}, {"member": "Rh", "r²SCAN": 0.33}]}]}